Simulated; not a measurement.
{"formula": "BiSb3Se6", "space_group": "P2_1/m", "property": "point defect", "of": {"defect": "Te on Sb's site", "site": ["Sb", "2e", 0.3521, 0.25, 0.9323]}, "method": {"name": "HSE06 supercell at one k-point, with the atoms held where r²SCAN+rVV10 left them after a search in PBEsol, and corrected for its size", "program": "VASP 6.6.1, with our DFT code for the band gap and the permittivities, and pydefect 0.10.1 for the correction"}, "notes": ["Charges from +1 to −1 were calculated, in a supercell of 60 atoms whose images lie 11.9 Å apart. There, at one mean-value k-point, away from Γ, VASP relaxed 13 defect structures with PBEsol, and then, with r²SCAN+rVV10, the best at each charge that the defect held. A relaxation stops, often at its first step in the second functional, once it is predicted to gain under 4 meV more in the first or 8 meV in the second, and that gain is counted. One that runs out of steps may have up to 50 meV left. The size correction (after Kumagai and Oba) uses a static permittivity of 31 to 135 by axis. Of three sites it is on the one that is lowest at a charge of +1, by 0.08 and 0.15 eV in PBEsol. Its other charges were started only there, and on another site its levels may differ.", "Only the nearest neighbours are listed, so longer bonds may be left out.", "The remaining notes are on the crystal's structure and ground state.", "The ground state's band edges weren't searched for again with spin–orbit coupling, so its gap with that may be too wide. The ground state's two gaps alone don't show whether spin–orbit coupling has inverted the bands.", "Without spin–orbit coupling, the gap in r²SCAN+rVV10 of a compound of Pb, Bi or Po can be far wider than the real one, as it is in PbTe and Bi₂Te₃.", "With spin–orbit coupling a gap in r²SCAN+rVV10 is usually too narrow, unless the bands are inverted, so it needn't be nearer the real one than the gap without."], "values": {"host_band_gap_eV": 0.83, "stable_charges": [1, -1], "transition_levels": [{"charges": "+1/-1", "above_valence_band_eV": 0.55, "below_conduction_band_eV": 0.28}]}, "structure": {"cell": {"a": 11.912, "b": 4.034, "c": 12.282, "beta": 105.68}, "sites": [["Bi", "2e", 0.1757, 0.25, 0.4963], ["Sb", "2e", 0.3521, 0.25, 0.9323], ["Sb", "2e", 0.5865, 0.25, 0.6448], ["Sb", "2e", 0.9426, 0.25, 0.1678], ["Se", "2e", 0.1313, 0.25, 0.9836], ["Se", "2e", 0.2521, 0.25, 0.2946], ["Se", "2e", 0.5859, 0.25, 0.9066], ["Se", "2e", 0.6128, 0.25, 0.4397], ["Se", "2e", 0.7589, 0.25, 0.2428], ["Se", "2e", 0.975, 0.25, 0.6204]], "relaxed_in": "r²SCAN+rVV10", "starting_structure": "a calculated one from the Alexandria database"}, "ground_state": {"method": "r²SCAN+rVV10", "program": "our DFT code", "energy_above_hull_meV_per_atom": 23, "magnetic_order": "none"}, "notes_on_the_results": {"notes": ["VASP then ran HSE06 on three of the defect's structures and on the perfect cell, with the atoms held. Those are the states that were stable in r²SCAN or might become so, and the hybrid hasn't tested any other charge. The valence-band top is the perfect cell's highest level, moved by r²SCAN's step from its k-point to the true top, and the gap of 0.8 eV is HSE06's by our DFT code. These values leave out spin–orbit coupling, which narrows the ground state's gap by 0.24 eV.", "As the Fermi level rises through the gap, the defect's charge goes from +1 to −1. (+1/−1) lies 0.55 eV above the valence-band top and 0.28 eV below the conduction-band bottom. It takes more than one electron at once (negative U), and there the charge 0 lies 0.17 eV higher.", "Counting from the valence-band top, the study from r²SCAN+rVV10's energies, in the same gap, has (+1/−1) at 0.58 eV.", "At a charge of +1, it has 6 Se at 2.74 to 2.94 Å, where Sb had 6 Se at 2.78 to 2.98 Å. At a charge of −1, it has 4 Se at 2.70 to 2.95 Å, where Sb had 6 Se at 2.78 to 2.98 Å (of which 2 Se are now 3.44 to 3.65 Å away), and one Se atom has moved 0.9 Å away from the defect's site."], "on_the_method": {"known_error": "Twenty donors' levels were 0.13 eV from measured ones on average, but the eight deeper than 0.1 eV were 0.3 off and the worst 1.2."}}, "run_times": {"this_property": ["Our DFT code, r²SCAN single point, 2 runs (20 atoms): 9 s (18 k-points) and 41 s (72 k-points) on 4 vCPUs.", "Our DFT code, r²SCAN single point with band energies, 2 runs (20 atoms, 48 k-points): 61 s (bands at 26 k-points) and 90 s (bands at 101 k-points) on 4 vCPUs (Intel Xeon 6975P-C).", "Our DFT code, r²SCAN single point with band energies (20 atoms, 48 k-points, bands at 53 k-points): 3 s on one H100 GPU.", "Our DFT code, HSE06 single point with band energies (20 atoms, 36 k-points, bands at 7 k-points): 2.4 h on 32 vCPUs (Intel Xeon).", "Our DFT code, r²SCAN single point with band energies (20 atoms, 36 k-points, bands at 4 k-points): 65 s on 4 vCPUs (Intel Xeon).", "Our DFT code, r²SCAN DFPT Γ-point phonons, permittivity and Born charges with their ground state (20 atoms, 48 k-points, 144-point k-mesh for the density and further k-points of its own for the field's response): 6.9 min on 16 vCPUs (AMD EPYC).", "Our DFT code, r²SCAN DFPT Γ-point phonons with their ground state (20 atoms, 180 k-points): 5.4 min on 16 vCPUs (AMD EPYC).", "pydefect, finite-size charge corrections, 14 runs: 2 to 3 s each on 4 vCPUs, summing to 31 s.", "Its runs, timed or not, include those on the perfect crystal, and the semilocal search for the defect's structures."]}}